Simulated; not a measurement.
{"title": "On fluorinated α-Al₂O₃(0001), with 15.3 F per nm², one Al atom takes 1 Br in exchange for the surface's halide", "sort": "ligand exchange", "process": "A model of a step in thermal atomic layer etching. Materials and reagents are varied systematically, so this pair needn't be a known or workable etch.", "surface": "fluorinated α-Al₂O₃(0001), with 15.3 F per nm². The reacting atom is one of the top Al atoms, chosen for its bonds to F. It starts with 3 O and 3 F as neighbours, of which no F is terminal.", "notation": "Each energy is that of its equation's right side less the left, so it's negative where energy is released. What isn't in square brackets is a gas.", "series": [{"series": "On fluorides and fluorinated surfaces, a metal atom takes 1 Br in exchange for the surface's halide", "what_changes": "the surface", "here": "fluorinated α-Al₂O₃(0001), with 15.3 F per nm²"}, {"series": "On surfaces of Al₂O₃ that end in a halide, a metal atom takes 1 Br in exchange for the surface's halide", "what_changes": "the face or the site", "here": "fluorinated α-Al₂O₃(0001), with 15.3 F per nm²"}, {"series": "On fluorinated α-Al₂O₃(0001), with 15.3 F per nm², one Al atom takes 1 of an anionic ligand in exchange for the surface's halide", "what_changes": "the ligand", "here": "Br"}, {"series": "On fluorinated α-Al₂O₃(0001), with 15.3 F per nm², one Al atom takes one Br after another", "what_changes": "their number", "here": 1}], "method": {"slab": "The slab was cut from the bulk crystal, with 4 Al–O₃–Al layers, of which the lowest is held. Each outer Al and its three O were replaced by three F. Its back has the same ending, which is held too. For this record DFT relaxed all but the 28 held atoms of the slab's 126 (Al₄₂O₄₂F₄₂), in a periodic cell of 12.58 by 12.58 Å at 120° (1.37 nm²) that is 25 Å high.", "dft": "Plane-wave PAW DFT in our DFT code, with a cutoff of 570 eV (around which the plane waves fade out), the Γ point alone, Gaussian smearing of 0.02 eV and a dipole correction. Each gas is one molecule in a box, at the same cutoff. Structures were converged on r²SCAN+rVV10's own forces, to 0.03 eV/Å unless a doubt says otherwise, by our optimiser, in which a learned potential only chooses the next point. Each energy is then a single point with a search for lower electronic states, magnetic ones included. The values in HSE06-D3(BJ), rev-vdW-DF2, RPBE and ωB97M-V are such single points on r²SCAN+rVV10's structures, and not those methods' own minima or saddles. RPBE has no dispersion term, so can put a state that dispersion binds, as it does a large adsorbed molecule, far too high.", "search": "Each changed surface was searched with the potential PET-MAD-S 1.6, learned from r²SCAN without spin, with D3(BJ) added, in 144 to 480 relaxations from random starts, short hot dynamics, ligands placed anew and hops of anions. Only forms in which every ligand is whole and bonded to the reacting atom, and no other metal atom has moved by over 1.6 Å, were counted. Those counts include a deeper search, from new starts and with more moves of anions, for the surface without its Al atom and 3 F. The vacancy was also searched without the limit on moves, which gained 0.1 eV at most. Molecules' shapes and spins were searched with the learned potential OrbMol-v2. DFT relaxed the lowest one or few of each, and its own lowest is given. A lower form may exist."}, "known_errors": ["This sort missed our check against the temperatures at which chlorosilanes and TiCl₄ begin to etch fluoride powders, which tests only an order. Over 17 cases, the energy of an atom's whole removal from one flat face in r²SCAN+rVV10 put 28 of 38 like pairs (74%) in the measured order, where the mark was 75% and chance gives 50%. Those cases rest on seven slabs, and no other ligand or sort of surface was tested.", "A search with twice the effort and another seed led DFT to a form of one of the changed surfaces over 0.1 eV lower in 11 of 46 repeated cases (by up to 1.33 eV). Those repeats were made without any deeper search. On halides, slabs with 1.5 to 2.1 times the atoms changed 12 cases' energies by 0.076 eV on average (2.1% of their mean size), and by at most 0.22. VASP, on the same structures and where it found the same total moments, changed 26 cases' energies by 0.035 eV on average (1.3% of their mean size), and by at most 0.18. A finer k-mesh changed 24 cases' energies by 0.007 eV on average (0.2% of their mean size), and by at most 0.08.", "With two or more ligands on the atom, one search alone can miss a far lower form. ", "Molecules and crystals passed our check of the changes between like cases, against measured or tabulated enthalpies, which include the vibrations that these energies lack. r²SCAN+rVV10's mean errors, with their shares of the enthalpies' mean size, were 0.17 eV (5%) for 19 sublimations of halides, 0.10 eV (9%) for 13 gaseous dimers and adducts, 0.31 eV (33%) for 9 gas reactions that each exchange two to four F for Cl (half of it from InF₃ alone) and 0.33 eV (35%) for 4 reactions that form gaseous acetylacetonates. In the first two groups its values mostly lie above the enthalpies. On r²SCAN+rVV10's structures the four shares were 4, 8, 50 and 52% in HSE06-D3(BJ); 11, 10, 39 and 46% in rev-vdW-DF2; 43, 42, 41 and 53% in RPBE; 4, 5, 35 and 24% in ωB97M-V.", "Energies are electronic ones, extrapolated to no smearing, with no zero-point, thermal or entropy terms and no spin–orbit coupling. They hold for this slab and coverage, and the slab's size wasn't varied for this case.", "These are differences between minima. No barrier was calculated, nor any decomposition of the ligands, and each gas is the one written molecule, though some would condense or form larger ones."], "doubts": ["Its metal atoms are sixfold, under a closed layer of bridging F, so it's probably far less reactive than a rough fluorinated surface."], "values": [{"quantity": "energy to take up the last ligand from its acid", "definition": "[the starting surface] + HBr → [the surface with 1 Br on its Al atom and 1 F fewer] + HF", "eV": {"r²SCAN+rVV10": 1.44, "HSE06-D3(BJ)": 1.17, "rev-vdW-DF2": 1.4, "RPBE": 1.62, "ωB97M-V": 1.33}, "agreement": "The 4 methods with dispersion agree on the sign, and span 0.27 eV, or 19% of r²SCAN+rVV10's value. RPBE, without dispersion, has the same sign as r²SCAN+rVV10."}, {"quantity": "energy for the atom to leave with its ligands", "definition": "[the surface with 1 Br on its Al atom and 1 F fewer] → [the surface without its Al atom and 3 F] + AlF₂Br", "eV": {"r²SCAN+rVV10": 3.63, "HSE06-D3(BJ)": 3.57, "rev-vdW-DF2": 2.85, "RPBE": 1.02, "ωB97M-V": 3.55}, "agreement": "The 4 methods with dispersion agree on the sign, and span 0.78 eV, or 21% of r²SCAN+rVV10's value. RPBE, without dispersion, has the same sign as r²SCAN+rVV10."}, {"quantity": "energy for the atom to leave as its plain halide", "definition": "[the starting surface] → [the surface without its Al atom and 3 F] + AlF₃", "eV": {"r²SCAN+rVV10": 4.86, "HSE06-D3(BJ)": 4.6, "rev-vdW-DF2": 4.01, "RPBE": 2.45, "ωB97M-V": 4.67}, "agreement": "The 4 methods with dispersion agree on the sign, and span 0.85 eV, or 17% of r²SCAN+rVV10's value. RPBE, without dispersion, has the same sign as r²SCAN+rVV10."}, {"quantity": "energy of the whole removal from this site", "definition": "[the starting surface] + HBr → [the surface without its Al atom and 3 F] + AlF₂Br + HF", "eV": {"r²SCAN+rVV10": 5.07, "HSE06-D3(BJ)": 4.74, "rev-vdW-DF2": 4.25, "RPBE": 2.64, "ωB97M-V": 4.88}, "agreement": "The 4 methods with dispersion agree on the sign, and span 0.82 eV, or 16% of r²SCAN+rVV10's value. RPBE, without dispersion, has the same sign as r²SCAN+rVV10."}, {"quantity": "dimerisation energy of the product", "definition": "2 AlF₂Br → (AlF₂Br)₂", "eV": {"r²SCAN+rVV10": -2.16, "HSE06-D3(BJ)": -2.01, "rev-vdW-DF2": -1.84, "RPBE": -1.49, "ωB97M-V": -2.05}, "agreement": "The 4 methods with dispersion agree on the sign, and span 0.32 eV, or 15% of r²SCAN+rVV10's value. RPBE, without dispersion, has the same sign as r²SCAN+rVV10."}, {"quantity": "energy to take up the last ligand from another reagent", "definition": "[the starting surface] + SiBr₄ → [the surface with 1 Br on its Al atom and 1 F fewer] + SiFBr₃", "eV": {"r²SCAN+rVV10": 0.89, "HSE06-D3(BJ)": 0.76, "rev-vdW-DF2": 0.92, "RPBE": 1.16, "ωB97M-V": 0.8}, "agreement": "The 4 methods with dispersion agree on the sign, and span 0.16 eV, or 18% of r²SCAN+rVV10's value. RPBE, without dispersion, has the same sign as r²SCAN+rVV10."}, {"quantity": "energy of the whole removal from this site by that reagent", "definition": "[the starting surface] + SiBr₄ → [the surface without its Al atom and 3 F] + AlF₂Br + SiFBr₃", "eV": {"r²SCAN+rVV10": 4.52, "HSE06-D3(BJ)": 4.34, "rev-vdW-DF2": 3.77, "RPBE": 2.18, "ωB97M-V": 4.35}, "agreement": "The 4 methods with dispersion agree on the sign, and span 0.75 eV, or 17% of r²SCAN+rVV10's value. RPBE, without dispersion, has the same sign as r²SCAN+rVV10."}], "states": {"about": "All of these are r²SCAN+rVV10's, unless a key names another method. An atom's number is its place in the cell, and a bonded neighbour is any atom within about 1.3 times the sum of the covalent radii. A slab's gap and edges are those of the whole thin slab at its k-points, surface states and underside included, so they aren't the material's own. Where a molecule has no bound empty level, its LUMO is a state of its box. The dipole is the whole cell's, and is positive where its positive end is on top. Numbers differ from state to state. Positions are those of the reacting atom, its ligands and their bonded neighbours, or of the atoms around a vacancy, with the vacuum along +z.", "each": [{"state": "the starting surface", "formula": "Al₄₂O₄₂F₄₂", "bonded_neighbours_Å": {"Al104": "F113 1.76, F116 1.76, F120 1.76, O79 1.92, O74 1.92, O73 1.92"}, "bonds_that_tie_it_to_the_surface_Å": {"Al104": [1.76, 1.76, 1.76, 1.92, 1.92, 1.92]}, "bader_charges_e": {"Al104": 2.62}, "gap_eV": {"r²SCAN+rVV10": 7.71, "HSE06-D3(BJ)": 8.7}, "band_edges_from_the_vacuum_eV": {"r²SCAN+rVV10": {"highest_filled": -9.32, "lowest_empty": -1.61}, "HSE06-D3(BJ)": {"highest_filled": -10.19, "lowest_empty": -1.5}}, "dipole_e_Å": -0.04, "positions_Å": "O73 1.11 0.96 10.24; O74 0.28 -1.44 10.24; O79 -1.39 0.48 10.24; Al104 0.00 0.00 11.48; F113 1.52 -0.31 12.31; F116 -1.03 -1.15 12.31; F120 -0.49 1.47 12.31"}, {"state": "the surface with 1 Br on its Al atom and 1 F fewer", "formula": "Al₄₂O₄₂BrF₄₁", "bonded_neighbours_Å": {"Al104": "F116 1.76, F113 1.78, O74 1.92, O73 1.94, O79 1.94, Br126 2.34"}, "bonds_that_tie_it_to_the_surface_Å": {"Al104": [1.76, 1.78, 1.92, 1.94, 1.94]}, "ligands'_bonds_to_metal_atoms_Å": ["Br: Br126–Al92 2.57, Br126–Al104 2.34"], "rise_from_its_starting_place_Å": 0.06, "bader_charges_e": {"Al104": 2.58, "Br126": -0.76}, "gap_eV": {"r²SCAN+rVV10": 6.32, "HSE06-D3(BJ)": 7.06}, "band_edges_from_the_vacuum_eV": {"r²SCAN+rVV10": {"highest_filled": -7.97, "lowest_empty": -1.64}, "HSE06-D3(BJ)": {"highest_filled": -8.58, "lowest_empty": -1.52}}, "dipole_e_Å": -0.06, "positions_Å": "O73 1.11 0.96 10.28; O74 0.27 -1.45 10.23; O79 -1.38 0.50 10.33; Al92 -1.85 2.10 11.18; Al104 0.04 -0.06 11.53; F113 1.61 -0.47 12.24; F116 -1.03 -1.23 12.31; Br126 -0.31 1.57 13.18"}, {"state": "HBr", "formula": "HBr", "bonded_neighbours_Å": {"H1": "Br2 1.42"}, "bader_charges_e": {"H1": 0.13, "Br2": -0.13}}, {"state": "HF", "formula": "HF", "bonded_neighbours_Å": {"H1": "F2 0.92"}, "bader_charges_e": {"H1": 0.72, "F2": -0.72}}, {"state": "the surface without its Al atom and 3 F", "formula": "Al₄₁O₄₂F₃₉", "bonded_neighbours_Å": {"O74": "Al96 1.75, Al70 1.79, Al62 1.88", "O79": "Al92 1.75, Al69 1.79, Al62 1.88", "O73": "Al95 1.75, Al67 1.79, Al62 1.88", "Al96": "O74 1.75, O78 1.82, O83 1.86, F112 1.85, F118 1.86", "Al92": "O79 1.75, O76 1.82, O82 1.86, F106 1.85, F116 1.86", "Al95": "O73 1.75, O81 1.82, O88 1.86, F115 1.85, F111 1.86", "F116": "Al103 1.78, Al92 1.86", "F111": "Al99 1.78, Al95 1.86"}, "gap_eV": {"r²SCAN+rVV10": 6.72, "HSE06-D3(BJ)": 7.78}, "dipole_e_Å": 0.28, "positions_Å": "O73 7.45 11.89 10.23; O74 6.58 9.39 10.23; O79 4.84 11.39 10.23; Al92 4.46 12.93 10.98; Al95 8.96 11.46 10.98; Al96 5.44 8.29 10.98; F111 8.82 12.80 12.26; F116 3.37 12.13 12.26"}, {"state": "AlF₂Br", "formula": "AlBrF₂", "bonded_neighbours_Å": {"Al1": "F2 1.63, F3 1.63, Br4 2.21"}, "bader_charges_e": {"Al1": 2.52, "F2": -0.87, "F3": -0.87, "Br4": -0.78}, "homo_lumo_gap_eV": {"r²SCAN+rVV10": 6.26, "HSE06-D3(BJ)": 6.83}, "positions_Å": "Al1 8.18 8.02 7.77; F2 8.98 8.34 6.39; F3 7.03 6.87 7.76; Br4 8.65 9.13 9.62"}, {"state": "AlF₃", "formula": "AlF₃", "bonded_neighbours_Å": {"Al1": "F4 1.63, F3 1.63, F2 1.63"}, "bader_charges_e": {"Al1": 2.6, "F4": -0.87}}, {"state": "(AlF₂Br)₂", "formula": "Al₂Br₂F₄", "bonded_neighbours_Å": {"Al1": "F2 1.63, F7 1.80, F3 1.80, Br4 2.21", "Al5": "F6 1.63, F7 1.80, F3 1.80, Br8 2.21"}, "bader_charges_e": {"Al1": 2.55, "Al5": 2.55, "F7": -0.9, "Br8": -0.78}}, {"state": "SiBr₄", "formula": "SiBr₄", "bonded_neighbours_Å": {"Si1": "Br4 2.19, Br3 2.19, Br5 2.19, Br2 2.19"}, "bader_charges_e": {"Si1": 2.72, "Br5": -0.68}}, {"state": "SiFBr₃", "formula": "SiBr₃F", "bonded_neighbours_Å": {"Si1": "F2 1.58, Br3 2.18, Br4 2.18, Br5 2.18"}, "bader_charges_e": {"Si1": 2.94, "F2": -0.86, "Br5": -0.69}}]}, "run_times": ["r²SCAN+rVV10 relaxation in our DFT code, with the learned potential PET-MAD choosing the steps, 4 runs (122 to 126 atoms): 31 to 106 s each on 16 vCPUs (AMD EPYC, Intel Xeon).", "r²SCAN+rVV10 single point in our DFT code, with a search for lower electronic states, 4 runs (122 to 126 atoms): 44 to 105 s each on 16 vCPUs (AMD EPYC, Intel Xeon).", "search for low forms with the learned potential PET-MAD and D3(BJ), 5 runs (122 to 126 atoms): 1,375 to 4,270 s each on 16 vCPUs (AMD EPYC, Intel Xeon).", "search for low forms with the learned potential PET-MAD and D3(BJ) (126 atoms): 1,660 s on 32 vCPUs (Intel Xeon).", "rev-vdW-DF2 single point in our DFT code, with a search for lower electronic states, 4 runs (122 to 126 atoms): 33 to 85 s each on 16 vCPUs (AMD EPYC, Intel Xeon).", "RPBE single point in our DFT code, with a search for lower electronic states, 4 runs (122 to 126 atoms): 27 to 42 s each on 16 vCPUs (AMD EPYC, AMD EPYC 9755).", "HSE06-D3(BJ) single point in our DFT code, with a search for lower electronic states, 3 runs (122 to 126 atoms): 11 to 13 s each on one H200.", "ωB97M-V single point in our DFT code, with a search for lower electronic states, 3 runs (122 to 126 atoms): 25 to 26 s each on one H200.", "HSE06-D3(BJ) single point in our DFT code, with a search for lower electronic states (126 atoms): 344 s on 16 vCPUs (Intel Xeon).", "ωB97M-V single point in our DFT code, with a search for lower electronic states (126 atoms): 686 s on 16 vCPUs (Intel Xeon).", "search for a molecule's low forms with the learned potential OrbMol-v2, 7 runs (2 to 7 atoms): 9 to 21 s each on 8 vCPUs (AMD EPYC, Intel Xeon).", "r²SCAN+rVV10 relaxation of a molecule in our DFT code, with the learned potential OrbMol-v2 choosing the steps, 7 runs (2 to 8 atoms): 12 to 37 s each on 16 vCPUs (AMD EPYC, Intel Xeon).", "r²SCAN+rVV10 single point of a molecule in our DFT code, with a search for lower electronic states, 6 runs (2 to 5 atoms): 29 to 37 s each on 8 vCPUs (AMD EPYC).", "rev-vdW-DF2 single point of a molecule in our DFT code, with a search for lower electronic states, 6 runs (2 to 5 atoms): 18 to 25 s each on 8 vCPUs (AMD EPYC).", "RPBE single point of a molecule in our DFT code, with a search for lower electronic states, 6 runs (2 to 5 atoms): 9 to 25 s each on 8 vCPUs (AMD EPYC).", "HSE06-D3(BJ) single point of a molecule in our DFT code, with a search for lower electronic states, 4 runs (2 to 4 atoms): 19 to 49 s each on 8 vCPUs (AMD EPYC).", "ωB97M-V single point of a molecule in our DFT code, with a search for lower electronic states, 4 runs (2 to 4 atoms): 59 to 126 s each on 8 vCPUs (AMD EPYC).", "r²SCAN+rVV10 single point of a molecule in our DFT code, with a search for lower electronic states (8 atoms): 65 s on 16 vCPUs (Intel Xeon).", "rev-vdW-DF2 single point of a molecule in our DFT code, with a search for lower electronic states (8 atoms): 24 s on 16 vCPUs (Intel Xeon).", "RPBE single point of a molecule in our DFT code, with a search for lower electronic states (8 atoms): 21 s on 16 vCPUs (Intel Xeon).", "HSE06-D3(BJ) single point of a molecule in our DFT code, with a search for lower electronic states, 3 runs (5 to 8 atoms): 9 to 11 s each on one H200.", "ωB97M-V single point of a molecule in our DFT code, with a search for lower electronic states, 2 runs (5 to 8 atoms): 13 to 17 s each on one H200.", "ωB97M-V single point of a molecule in our DFT code, with a search for lower electronic states (5 atoms): 17 s on one H100."]}